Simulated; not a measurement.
{"material": "amorphous Nb₁₁Te₈₉ oxide", "family": "optical oxide films and glasses", "design": {"base": "Te", "second": "Nb", "second_percent": 11, "third": null, "third_percent": 0, "fourth": null, "fourth_percent": 0}, "nominal_atomic_percent": {"Nb": 3.6, "O": 67.27, "Te": 29.13}, "method": "One cell of this glass, which learned potentials quenched from the melt and DFT then relaxed. One cell's values scatter about the glass's. Springs kept the hot anions from pairing. So fast a quench leaves more disorder than a real glass has, and the composition may really crystallise or unmix. VASP then calculated the cells in r²SCAN+rVV10 at one k-point, without spin. A cell counts as relaxed if no force is over 0.15 eV/Å. A learned potential proposes how the ions follow a strain or a field, and directions in which it slides are pinned. That can leave one cell's modulus a fifth too high. The moduli are Voigt's averages, an upper bound. Neighbours are counted within 1.32 times the cation's usual distance to its three nearest anions, and their means are over the cations. The mean bond length averages each kind of bond's median. The formation energy is from the elements' crystals and molecules, whose runs had their own cutoff and k-meshes, with no correction. The electrons' responses are plain r²SCAN's. The spectrum is of independent electrons on a finer mesh, with the empty bands raised by HSE06's shift. Tauc's line is fitted where α is 30,000 to 200,000 per cm, and no gap is given where it ends well below the cells' lowest transitions. The index is at 633 nm, from ε∞ in a finite field, with that spectrum's dispersion.", "check_against_measurements": {"summary": "Against measurements on dense films and bulk glasses of oxides and oxynitrides, this method's mean error, and its root-mean-square error in a change, were: density 1% low and 5% (45 cases); Young's modulus 18% low and 21% (29 cases); index 1% high and 3% (34 cases); dielectric constant κ 3% low and 37% (76 cases); Tauc gap 13% low and 23% (31 cases, and 1 with no value). Over amorphous materials of all sorts, they were 1% high and 2% for 50 bond lengths, and 1% high and 13% for 53 coordination numbers. No formation energy or thermal conductivity was compared.", "properties": {"density": {"bar": "met", "least_change_taken_as_resolved": "12%"}, "Young's modulus": {"bar": "missed, with an error in a change of 21% (23% among films), against a bar of 11% and 64% for predicting no change", "least_change_taken_as_resolved": "26%"}, "refractive index": {"bar": "missed, with an error in a change of 4.1% among films, against a bar of 3.5% and 19% for predicting no change", "least_change_taken_as_resolved": "7%"}, "dielectric constant κ": {"bar": "missed, with an error in a change of 37% (45% among films), against a bar of 15% and 90% for predicting no change", "least_change_taken_as_resolved": "57%"}, "Tauc gap": {"bar": "missed, with an error in a change of 23%, against a bar of 9% and 39% for predicting no change", "least_change_taken_as_resolved": "26%"}, "mean bond length": {"bar": "missed, with an error in a change of 2.7% among films, against a bar of 2% and 22% for predicting no change", "least_change_taken_as_resolved": "4%"}, "mean coordination number": {"bar": "missed, with an error in a change of 13% (15% among films), against a bar of 10% and 69% for predicting no change", "least_change_taken_as_resolved": "17%"}}}, "atoms_in_the_cell": {"Nb": 4, "O": 68, "Te": 29}, "density_g_per_cm3": 5.379, "youngs_modulus_gpa": 27.004, "mean_coordination": 4.242, "mean_bond_length_angstrom": 1.963, "formation_energy_ev_per_atom": -1.343, "static_dielectric_constant": 27.432, "refractive_index": 2.182, "tauc_gap_ev": 3.557, "bulk_modulus_gpa": 28.106, "shear_modulus_gpa": 10.077, "electronic_dielectric_constant": 4.48, "hse06_gap_between_levels_at_gamma_ev": 3.784, "failures": [], "structure_from_the_learned_potential": {"cubic_cell_side_angstrom": 11.5, "positions_angstrom": {"Nb": [[0.367, 1.455, 6.132], [7.911, 3.631, 7.736], [6.924, 6.742, 0.036], [1.135, 5.984, 11.035]], "O": [[11.216, 2.608, 9.984], [9.343, 10.543, 3.294], [8.695, 2.559, 9.072], [3.568, 8.552, 5.921], [4.757, 10.483, 9.163], [8.56, 8.017, 3.016], [6.464, 0.32, 4.79], [3.379, 1.17, 9.617], [5.283, 4.675, 4.241], [10.405, 3.528, 2.456], [5.565, 5.628, 10.55], [4.075, 0.347, 6.977], [2.48, 11.38, 1.827], [3.819, 9.925, 3.351], [11.235, 0.164, 11.263], [0.279, 10.1, 9.229], [7.448, 2.06, 6.614], [4.9, 11.267, 0.411], [11.479, 5.025, 4.55], [11.025, 7.808, 7.776], [1.135, 9.707, 6.779], [6.527, 9.784, 2.993], [0.578, 7.647, 10.633], [9.127, 6.267, 5.066], [8.887, 7.317, 0.46], [3.133, 3.108, 3.816], [10.325, 8.763, 5.169], [2.117, 10.016, 11.07], [3.796, 2.302, 1.224], [7.409, 7.475, 9.804], [1.346, 8.562, 4.419], [2.541, 8.233, 8.336], [9.4, 3.886, 6.408], [2.548, 5.7, 6.404], [11.162, 7.574, 2.279], [8.338, 7.754, 7.331], [3.558, 4.413, 8.732], [3.3, 2.97, 6.64], [7.919, 11.121, 7.612], [1.917, 3.721, 11.052], [6.0, 7.923, 0.918], [1.281, 0.947, 7.725], [11.233, 11.278, 5.105], [0.116, 2.364, 4.417], [10.105, 1.261, 6.785], [5.842, 2.423, 3.1], [2.963, 6.376, 10.335], [7.365, 5.211, 1.075], [6.901, 4.753, 6.356], [0.642, 5.095, 9.265], [9.076, 1.656, 11.471], [6.083, 3.63, 8.586], [1.792, 8.681, 1.82], [8.097, 2.986, 1.897], [7.579, 0.415, 2.069], [0.979, 1.988, 1.966], [3.723, 7.175, 3.299], [2.002, 6.025, 1.262], [6.676, 6.833, 4.574], [0.474, 3.355, 6.839], [7.166, 10.705, 10.291], [2.092, 0.879, 5.171], [8.722, 2.05, 4.288], [6.561, 2.999, 11.191], [9.175, 9.295, 9.238], [8.485, 5.228, 8.641], [10.928, 5.501, 0.449], [4.804, 6.618, 7.919]], "Te": [[5.517, 0.344, 10.262], [4.013, 7.559, 9.333], [1.415, 3.352, 9.234], [2.89, 11.298, 8.385], [4.504, 3.706, 2.666], [10.012, 1.148, 9.886], [7.197, 4.979, 4.534], [8.146, 9.723, 2.042], [2.208, 1.5, 0.632], [9.811, 6.319, 1.809], [4.991, 3.865, 10.118], [10.959, 4.937, 6.35], [3.343, 9.773, 1.275], [5.88, 0.389, 3.002], [9.402, 1.745, 2.556], [3.777, 1.592, 5.457], [9.17, 7.068, 8.931], [1.819, 7.876, 6.481], [11.279, 9.845, 3.895], [4.136, 4.873, 6.919], [0.698, 3.602, 3.143], [8.352, 7.967, 5.066], [10.843, 9.658, 7.576], [8.29, 3.586, 0.09], [8.365, 0.66, 5.778], [4.639, 8.5, 4.302], [1.661, 7.08, 2.911], [7.349, 9.655, 8.639], [0.221, 9.739, 11.108]]}}, "structure_relaxed_by_dft": {"cubic_cell_side_angstrom": 11.679, "positions_angstrom": {"Nb": [[0.326, 1.449, 6.182], [8.081, 3.731, 7.879], [7.068, 6.843, 0.042], [1.113, 6.148, 11.182]], "O": [[11.436, 2.644, 10.112], [9.486, 10.732, 3.481], [8.925, 2.635, 9.161], [3.598, 8.567, 5.935], [4.761, 10.7, 9.197], [8.743, 8.182, 3.164], [6.501, 0.394, 4.911], [3.347, 1.2, 9.631], [5.538, 4.763, 4.269], [10.535, 3.559, 2.419], [5.675, 5.708, 10.753], [3.968, 0.351, 6.97], [2.511, 11.538, 1.903], [3.884, 9.98, 3.372], [11.48, 0.19, 11.321], [0.306, 10.188, 9.355], [7.584, 2.15, 6.739], [4.785, 11.479, 0.28], [11.583, 4.955, 4.572], [11.191, 7.901, 7.907], [1.188, 9.746, 6.895], [6.686, 9.964, 3.187], [0.58, 7.799, 10.81], [9.369, 6.398, 5.198], [9.005, 7.487, 0.526], [3.336, 3.318, 4.002], [10.514, 8.927, 5.314], [2.104, 10.2, 11.293], [3.793, 2.344, 1.431], [7.503, 7.595, 9.98], [1.322, 8.691, 4.464], [2.613, 8.284, 8.396], [9.586, 3.995, 6.58], [2.596, 5.749, 6.686], [11.32, 7.696, 2.258], [8.453, 7.829, 7.466], [3.718, 4.454, 8.926], [3.452, 3.049, 6.837], [8.063, 11.366, 7.727], [2.015, 3.649, 11.225], [6.112, 7.952, 0.987], [1.218, 0.89, 7.762], [11.576, 11.36, 5.262], [11.552, 2.219, 4.341], [10.209, 1.296, 6.767], [5.933, 2.411, 3.163], [2.954, 6.473, 10.459], [7.609, 5.271, 0.997], [7.079, 4.812, 6.464], [0.674, 5.12, 9.506], [9.269, 1.667, 11.584], [6.262, 3.756, 8.747], [1.806, 8.819, 1.838], [8.207, 2.984, 1.862], [7.698, 0.424, 2.209], [0.951, 1.985, 1.914], [3.673, 7.234, 3.314], [1.94, 6.168, 1.248], [6.905, 6.911, 4.729], [0.484, 3.35, 6.775], [7.161, 10.962, 10.371], [2.082, 1.252, 5.189], [8.752, 2.135, 4.335], [6.753, 3.067, 11.309], [9.257, 9.497, 9.361], [8.616, 5.342, 8.809], [11.053, 5.645, 0.411], [4.875, 6.685, 8.131]], "Te": [[5.464, 0.366, 10.335], [4.031, 7.647, 9.484], [1.469, 3.39, 9.445], [2.878, 11.492, 8.432], [4.67, 3.763, 2.768], [10.198, 1.216, 10.001], [7.409, 5.067, 4.658], [8.311, 9.891, 2.25], [2.304, 1.506, 0.707], [9.973, 6.441, 1.783], [5.174, 3.946, 10.281], [11.178, 4.963, 6.398], [3.322, 9.946, 1.295], [6.0, 0.378, 3.114], [9.486, 1.789, 2.645], [3.823, 1.745, 5.546], [9.222, 7.199, 9.072], [1.877, 7.933, 6.574], [11.477, 9.966, 4.028], [4.217, 4.948, 7.111], [0.595, 3.505, 3.197], [8.538, 8.063, 5.2], [11.082, 9.733, 7.677], [8.477, 3.618, 0.085], [8.45, 0.745, 5.883], [4.638, 8.525, 4.285], [1.606, 7.213, 2.887], [7.483, 9.922, 8.759], [0.21, 9.968, 11.236]]}}, "run_times": ["melt and quench on the learned potential PET-MAD-S 1.6 (with VASP's single points, to correct its pressure), 6 runs (97 to 101 atoms): 5,233 to 8,472 s each on 4 vCPUs (AMD EPYC).", "r²SCAN+rVV10 relaxation in VASP, 6 runs (97 to 101 atoms): 429 to 2,469 s each on 16 vCPUs (AMD EPYC, Intel Xeon).", "r²SCAN response to a field in VASP, 4 runs (97 to 101 atoms): 1,454 to 2,939 s each on 16 vCPUs (AMD EPYC, Intel Xeon).", "r²SCAN+rVV10 force constants in VASP, 4 runs (97 to 101 atoms): 435 to 937 s each on 16 vCPUs (AMD EPYC, Intel Xeon).", "r²SCAN+rVV10 elastic constants in VASP, 6 runs (97 to 101 atoms): 847 to 1,670 s each on 16 vCPUs (AMD EPYC, Intel Xeon).", "HSE06 levels in VASP, 4 runs (97 to 101 atoms): 206 to 211 s each on 16 vCPUs (AMD EPYC, Intel Xeon).", "r²SCAN optical spectrum in VASP, 4 runs (97 to 101 atoms): 870 to 1,493 s each on 16 vCPUs (AMD EPYC, Intel Xeon)."]}